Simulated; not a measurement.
{"formula": "Zr2FeAg", "space_group": "P4/mmm", "property": "altermagnetism and spin splitting", "method": {"name": "r²SCAN", "program": "dft", "known_error": "Its classing of a given order agreed with a second analysis for all 137 antiferromagnets in our tests, so it is as sure as the calculated order and structure."}, "notes": ["The remaining notes are on the crystal's structure and ground state.", "r²SCAN puts the magnetic metals Cr, Fe and Co too low in energy beside many of their compounds, so one that has been made can seem unstable, most of all where that element is among its competing phases.", "r²SCAN can give a metal moments that are too large, or that the real one lacks, and can choose the wrong order."], "values": {"is_altermagnet": false, "largest_spin_moment_within_a_sphere_μB": 1.94}, "structure": {"cell": {"a": 3.236, "c": 7.049}, "sites": [["Zr", "2g", 0, 0, 0.2208], ["Fe", "1c", 0.5, 0.5, 0], ["Ag", "1d", 0.5, 0.5, 0.5]], "relaxed_in": "r²SCAN", "starting_structure": "a calculated one from the Alexandria database"}, "ground_state": {"method": "r²SCAN", "program": "dft", "energy_above_hull_meV_per_atom": 95, "magnetic_order": "antiferromagnetic"}, "notes_on_the_results": {"notes": ["In the calculated order, spins are parallel out to 6.47 Å, and opposed in all of the Fe–Fe pairs at 7.05 Å and in none at 7.24 Å. The real crystal's pattern can be another.", "It isn't an altermagnet, since a translation takes one spin's atoms to the other's, which makes the two spins' bands the same at every k-point. None of the orders that were searched is one."]}}